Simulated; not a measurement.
{"formula": "C6H4Ag2N8", "space_group": "Pna2_1", "property": "point defect", "of": {"defect": "Ag vacancy", "site": ["Ag", "4a", 0.15, 0.7929, 0.3896]}, "method": {"name": "DD-RSH-CAM supercell at one k-point, with the atoms held where r²SCAN+rVV10 left them after a search in PBEsol, and corrected for its size", "program": "VASP 6.6.1, with our DFT code for the band gap and the permittivities, and pydefect 0.10.1 for the correction"}, "notes": ["The exact exchange is cut off at 8.6 Å, the radius of a sphere of the supercell's volume, but the nearest images lie only 10.5 Å apart. A bond's or an ion's electrons spread over an Å or two, so they partly exchange with their own copies, which lowers the valence band, and can put a level in DD-RSH-CAM too high in the gap by perhaps 0.2 eV.", "The remaining notes are on the crystal's structure and ground state.", "r²SCAN makes azides too stable beside N₂. So an azide can seem stable though the real one would release energy by giving off N₂.", "The gap in r²SCAN+rVV10 is typically 20 to 30% too narrow, by our tests."], "caution": "Some of these results are doubtful; see the notes after them.", "structure": {"cell": {"a": 12.65, "b": 3.493, "c": 19.871}, "sites": [["Ag", "4a", 0.1447, 0.1579, 0], ["Ag", "4a", 0.15, 0.7929, 0.3896], ["C", "4a", 0.1386, 0.6438, 0.6753], ["C", "4a", 0.1427, 0.3927, 0.7907], ["C", "4a", 0.1543, 0.9729, 0.1542], ["C", "4a", 0.1883, 0.7113, 0.6145], ["C", "4a", 0.1969, 0.9052, 0.2173], ["C", "4a", 0.1964, 0.4846, 0.7281], ["N", "4a", 0.0079, 0.6694, 0.0359], ["N", "4a", 0.0194, 0.2742, 0.8595], ["N", "4a", 0.0374, 0.3787, 0.7966], ["N", "4a", 0.0693, 0.305, 0.5036], ["N", "4a", 0.1101, 0.2265, 0.8917], ["N", "4a", 0.1491, 0.2803, 0.4725], ["N", "4a", 0.1889, 0.2986, 0.8491], ["N", "4a", 0.2103, 0.1219, 0.1032], ["H", "4a", 0.0558, 0.7122, 0.6817], ["H", "4a", 0.0734, 0.8957, 0.1426], ["H", "4a", 0.1461, 0.8384, 0.573], ["H", "4a", 0.1472, 0.7795, 0.2559]], "relaxed_in": "r²SCAN+rVV10", "starting_structure": "a measured one from the Crystallography Open Database"}, "values": {"stable_charges": null, "transition_levels": null}, "ground_state": {"method": "r²SCAN+rVV10", "program": "our DFT code", "energy_above_hull_meV_per_atom": 359, "magnetic_order": "none"}, "notes_on_the_results": {"notes": ["Charges from +3 to −1 were calculated, in a supercell of 240 atoms whose images lie 10.5 Å apart. There, at one mean-value k-point, away from Γ, VASP relaxed 16 defect structures with PBEsol, and then, with r²SCAN+rVV10, the best at each charge that the defect held. A relaxation stops, often at its first step in the second functional, once it is predicted to gain under 4 meV more in the first or 8 meV in the second, and that gain is counted. One that runs out of steps may have up to 50 meV left. The size correction (after Kumagai and Oba) uses a static permittivity taken as 4.9 to 6.0 by axis. In our DFT code's perturbation theory with r²SCAN a polar vibration is too near zero in frequency to fix the permittivity, and that vibration is taken as real and very soft. Of two sites it is on the one that is lowest at a charge of +1, by 0.42 eV in PBEsol. Its other charges were started only there, and on another site its levels may differ.", "VASP then ran DD-RSH-CAM on three of the defect's structures and on the perfect cell, with the atoms held. Those are the states that were stable in r²SCAN or might become so, and the hybrid hasn't tested any other charge. The valence-band top is the perfect cell's highest level, moved by r²SCAN's step from its k-point to the true top, and the gap of 4.4 eV is DD-RSH-CAM's by our DFT code. DD-RSH-CAM's share of exact exchange falls from 100% at short range to 28% at long range, which is the inverse of the crystal's electronic permittivity, and is half way between at 0.4 Å.", "Its levels in DD-RSH-CAM aren't settled, since the exact exchange reaches too far for a supercell of this shape.", "Counting from the valence-band top, the study from r²SCAN+rVV10's energies, in HSE06's gap of 2.8 eV, has (0/−1) at 1.38 eV. That puts (0/−1) 1.47 eV below HSE06's conduction-band bottom. That study's energy at a charge of 0 isn't plain r²SCAN's, whose self-interaction tends to spread a carrier. The trapped hole's energy is taken from its orbital, as calculated in the same structure without that carrier.", "These further numbers aren't settled. By DD-RSH-CAM's own states, at 0 and −1, (0/−1) lies 1.43 eV above the valence-band top.", "The remaining notes are on the crystal's structure and ground state.", "Its volume ends 5% smaller than in the measured structure from which it began."], "on_the_method": {"known_error": "This sort of defect wasn't checked systematically, but donors' levels deeper than 0.1 eV were 0.4 eV from measured ones on average, and anion vacancies' 0.2 eV."}}, "run_times": {"this_property": ["Our DFT code, r²SCAN DFPT permittivity and Born charges with their ground state (80 atoms, 20 k-points, further k-points of its own for the field's response): 76 s on 16 vCPUs (Intel Xeon).", "Our DFT code, RPA@r²SCAN dielectric matrix at one q-point with its ground state (80 atoms, 3 k-points, 3,663 empty bands, 100 eV screening cutoff): 21 min on 16 vCPUs (Intel Xeon).", "Our DFT code, DD-RSH-CAM single point (80 atoms, 10 k-points): 8.0 min on 32 vCPUs (Intel Xeon).", "Our DFT code, DD-RSH-CAM's screened stand-in single point with band energies (80 atoms, 10 k-points, bands at 2 k-points): 10 min on 32 vCPUs (Intel Xeon).", "Our DFT code, r²SCAN single point, 2 runs (80 atoms): 19 s (12 k-points) and 85 s (54 k-points) on 16 vCPUs (Intel Xeon).", "Our DFT code, r²SCAN single point with band energies, 3 runs (80 atoms): from 30 s (12 k-points, bands at 8 k-points) to 48 s (24 k-points, bands at 4 k-points) on 16 vCPUs (Intel Xeon), summing to 2.0 min.", "Our DFT code, HSE06 single point with band energies (80 atoms, 10 k-points, bands at 2 k-points): 6.5 min on 32 vCPUs (Intel Xeon).", "Our DFT code, r²SCAN DFPT Γ-point phonons, permittivity and Born charges with their ground state (80 atoms, 20 k-points, further k-points of its own for the field's response): 26 min on 16 vCPUs (Intel Xeon).", "pydefect, finite-size charge corrections, 40 runs: 2 to 6 s each on 4 vCPUs, summing to 2.9 min.", "Its runs, timed or not, include those on the perfect crystal, and the semilocal search for the defect's structures."]}}